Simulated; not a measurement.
{"material": "amorphous Ge₆₃Nb₂₉Ti₈ oxide", "family": "optical oxide films and glasses", "design": {"base": "Ge", "second": "Nb", "second_percent": 29, "third": "Ti", "third_percent": 8, "fourth": null, "fourth_percent": 0}, "nominal_atomic_percent": {"Ge": 20.03, "Nb": 9.22, "O": 68.2, "Ti": 2.54}, "method": "One cell of this glass, which learned potentials quenched from the melt and DFT then relaxed. One cell's values scatter about the glass's. Springs kept the hot anions from pairing. So fast a quench leaves more disorder than a real glass has, and the composition may really crystallise or unmix. VASP then calculated the cells in r²SCAN+rVV10 at one k-point, without spin. A cell counts as relaxed if no force is over 0.15 eV/Å. A learned potential proposes how the ions follow a strain or a field, and directions in which it slides are pinned. That can leave one cell's modulus a fifth too high. The moduli are Voigt's averages, an upper bound. Neighbours are counted within 1.32 times the cation's usual distance to its three nearest anions, and their means are over the cations. The mean bond length averages each kind of bond's median. The formation energy is from the elements' crystals and molecules, whose runs had their own cutoff and k-meshes, with no correction. The electrons' responses are plain r²SCAN's. The spectrum is of independent electrons on a finer mesh, with the empty bands raised by HSE06's shift. Tauc's line is fitted where α is 30,000 to 200,000 per cm, and no gap is given where it ends well below the cells' lowest transitions. The index is at 633 nm, from ε∞ in a finite field, with that spectrum's dispersion.", "check_against_measurements": {"summary": "Against measurements on dense films and bulk glasses of oxides and oxynitrides, this method's mean error, and its root-mean-square error in a change, were: density 1% low and 5% (45 cases); Young's modulus 18% low and 21% (29 cases); index 1% high and 3% (34 cases); dielectric constant κ 3% low and 37% (76 cases); Tauc gap 13% low and 23% (31 cases, and 1 with no value). Over amorphous materials of all sorts, they were 1% high and 2% for 50 bond lengths, and 1% high and 13% for 53 coordination numbers. No formation energy or thermal conductivity was compared.", "properties": {"density": {"bar": "met", "least_change_taken_as_resolved": "12%"}, "Young's modulus": {"bar": "missed, with an error in a change of 21% (23% among films), against a bar of 11% and 64% for predicting no change", "least_change_taken_as_resolved": "26%"}, "refractive index": {"bar": "missed, with an error in a change of 4.1% among films, against a bar of 3.5% and 19% for predicting no change", "least_change_taken_as_resolved": "7%"}, "dielectric constant κ": {"bar": "missed, with an error in a change of 37% (45% among films), against a bar of 15% and 90% for predicting no change", "least_change_taken_as_resolved": "57%"}, "Tauc gap": {"bar": "missed, with an error in a change of 23%, against a bar of 9% and 39% for predicting no change", "least_change_taken_as_resolved": "26%"}, "mean bond length": {"bar": "missed, with an error in a change of 2.7% among films, against a bar of 2% and 22% for predicting no change", "least_change_taken_as_resolved": "4%"}, "mean coordination number": {"bar": "missed, with an error in a change of 13% (15% among films), against a bar of 10% and 69% for predicting no change", "least_change_taken_as_resolved": "17%"}}}, "atoms_in_the_cell": {"Ge": 20, "Nb": 10, "O": 69, "Ti": 2}, "density_g_per_cm3": 3.532, "youngs_modulus_gpa": 40.715, "mean_coordination": 4.594, "mean_bond_length_angstrom": 1.831, "formation_energy_ev_per_atom": -2.162, "bulk_modulus_gpa": 28.845, "shear_modulus_gpa": 16.096, "failures": [], "structure_from_the_learned_potential": {"cubic_cell_side_angstrom": 12.01, "positions_angstrom": {"Ge": [[10.463, 10.232, 8.853], [2.987, 8.876, 9.67], [3.926, 3.406, 2.1], [3.521, 7.906, 4.796], [2.221, 6.3, 2.23], [0.946, 6.848, 5.627], [7.121, 2.107, 5.478], [6.073, 8.645, 1.611], [5.313, 11.559, 0.753], [7.356, 1.403, 11.831], [1.844, 0.832, 3.888], [7.05, 3.131, 2.373], [8.541, 5.983, 9.014], [5.752, 9.327, 8.227], [0.691, 10.964, 10.789], [11.124, 5.192, 7.588], [11.046, 8.399, 0.424], [4.039, 6.962, 11.991], [7.612, 3.146, 9.507], [4.859, 0.959, 3.797]], "Nb": [[6.061, 6.395, 6.516], [0.288, 10.655, 2.157], [1.545, 3.505, 6.023], [8.115, 8.721, 10.76], [10.864, 6.611, 2.954], [4.855, 3.568, 11.051], [2.575, 0.751, 0.654], [8.178, 11.107, 6.996], [0.108, 7.124, 9.397], [9.021, 4.994, 4.598]], "O": [[7.335, 5.946, 5.403], [6.659, 1.91, 3.684], [2.097, 11.177, 1.489], [1.957, 7.503, 9.305], [4.107, 2.626, 3.643], [0.251, 6.564, 7.196], [10.07, 5.054, 6.197], [4.72, 0.689, 1.987], [9.243, 6.807, 3.977], [6.47, 10.889, 7.853], [4.375, 9.41, 4.785], [5.243, 7.159, 1.253], [11.518, 8.85, 2.144], [6.064, 8.392, 6.759], [9.837, 9.229, 11.437], [8.437, 6.913, 10.521], [11.34, 11.406, 9.796], [6.619, 4.162, 10.567], [3.994, 11.94, 11.667], [4.02, 9.323, 8.339], [3.403, 2.779, 0.483], [10.061, 10.981, 7.308], [8.904, 4.256, 9.076], [4.08, 8.346, 10.929], [4.631, 6.655, 5.255], [0.565, 5.932, 2.312], [7.071, 6.329, 8.197], [7.36, 8.786, 0.443], [0.121, 3.698, 7.16], [7.998, 0.748, 6.194], [6.639, 8.829, 3.241], [5.732, 1.889, 11.44], [7.901, 4.414, 3.073], [4.294, 5.377, 11.312], [4.248, 3.158, 9.399], [11.833, 7.414, 4.471], [10.556, 4.778, 3.477], [2.039, 10.315, 9.892], [6.633, 2.608, 8.19], [3.04, 3.022, 6.946], [2.731, 7.617, 3.27], [11.475, 8.831, 8.791], [7.853, 10.011, 5.616], [6.504, 8.833, 9.714], [5.92, 11.562, 4.259], [11.105, 11.76, 1.648], [8.005, 2.234, 1.208], [10.172, 7.036, 1.234], [2.227, 7.97, 5.973], [5.182, 4.762, 7.112], [2.432, 6.952, 0.623], [8.749, 9.937, 9.184], [5.606, 3.713, 1.527], [1.636, 5.225, 5.241], [3.232, 4.921, 2.515], [1.242, 0.548, 11.364], [0.336, 9.85, 0.086], [11.832, 7.362, 11.192], [0.804, 11.436, 3.85], [1.124, 2.084, 4.895], [10.032, 6.576, 8.346], [5.448, 2.034, 5.988], [6.992, 11.721, 0.224], [8.296, 1.767, 10.398], [8.226, 3.382, 5.524], [4.981, 9.967, 1.326], [1.948, 1.621, 2.301], [11.874, 5.246, 9.26], [3.373, 0.278, 4.508]], "Ti": [[6.124, 9.834, 4.662], [4.906, 3.088, 7.522]]}}, "structure_relaxed_by_dft": {"cubic_cell_side_angstrom": 11.897, "positions_angstrom": {"Ge": [[10.395, 10.09, 8.798], [3.0, 8.761, 9.587], [3.722, 3.171, 2.119], [3.409, 7.862, 4.83], [2.174, 6.194, 2.228], [0.783, 6.934, 5.586], [7.147, 2.036, 5.437], [6.062, 8.481, 1.697], [5.343, 11.404, 0.913], [7.346, 1.334, 11.703], [1.881, 0.934, 3.816], [6.905, 3.077, 2.323], [8.407, 5.882, 8.998], [5.727, 9.277, 8.096], [0.713, 10.869, 10.655], [10.939, 5.16, 7.534], [10.91, 8.385, 0.402], [4.057, 6.857, 11.874], [7.583, 2.986, 9.316], [4.896, 0.979, 3.982]], "Nb": [[5.933, 6.286, 6.506], [0.187, 10.689, 2.115], [1.516, 3.613, 5.893], [8.003, 8.642, 10.672], [10.638, 6.693, 2.922], [4.852, 3.487, 10.913], [2.661, 0.746, 0.539], [8.213, 10.965, 6.917], [0.154, 7.0, 9.367], [8.828, 5.015, 4.527]], "O": [[7.096, 5.931, 5.255], [6.725, 1.82, 3.641], [2.022, 11.211, 1.533], [2.022, 7.331, 9.279], [4.212, 2.662, 3.729], [0.201, 6.539, 7.177], [9.896, 5.139, 6.126], [4.75, 0.699, 2.077], [9.008, 6.838, 3.922], [6.43, 10.829, 7.692], [4.344, 9.304, 4.778], [5.264, 6.996, 1.256], [11.254, 8.904, 2.135], [6.063, 8.324, 6.641], [9.767, 9.208, 11.207], [8.279, 6.817, 10.503], [11.219, 11.326, 9.719], [6.627, 4.044, 10.375], [4.059, 11.691, 11.613], [3.994, 9.175, 8.211], [3.379, 2.693, 0.335], [10.091, 10.823, 7.218], [8.839, 4.161, 8.889], [4.088, 8.301, 10.883], [4.324, 6.547, 5.516], [0.475, 6.105, 2.29], [6.947, 6.264, 8.166], [7.316, 8.735, 0.494], [0.074, 3.71, 7.016], [8.118, 0.723, 6.081], [6.632, 8.597, 3.326], [5.72, 1.8, 11.276], [7.739, 4.389, 3.023], [4.34, 5.314, 11.106], [4.244, 3.025, 9.252], [11.533, 7.527, 4.471], [10.377, 4.844, 3.426], [2.052, 10.205, 9.757], [6.616, 2.383, 8.006], [3.009, 3.021, 6.783], [2.825, 7.483, 3.229], [11.468, 8.734, 8.787], [7.921, 9.844, 5.563], [6.423, 8.776, 9.619], [5.913, 11.372, 4.305], [10.955, 11.794, 1.463], [7.94, 2.272, 1.148], [9.936, 7.073, 1.192], [2.026, 8.118, 5.871], [5.244, 4.532, 7.024], [2.447, 6.784, 0.601], [8.654, 9.803, 9.01], [5.428, 3.595, 1.489], [1.537, 5.349, 5.139], [2.956, 4.677, 2.5], [1.326, 0.57, 11.154], [0.368, 9.785, 0.104], [11.734, 7.272, 11.155], [0.674, 11.57, 3.762], [1.117, 2.266, 4.692], [9.898, 6.534, 8.369], [5.43, 1.756, 5.832], [7.003, 11.554, 0.298], [8.286, 1.634, 10.244], [8.081, 3.438, 5.556], [4.966, 9.824, 1.504], [2.202, 1.797, 2.252], [11.754, 5.143, 9.194], [3.323, 0.279, 4.519]], "Ti": [[6.124, 9.658, 4.724], [4.833, 2.898, 7.41]]}}, "run_times": ["melt and quench on the learned potential PET-MAD-S 1.6 (with VASP's single points, to correct its pressure), 6 runs (97 to 104 atoms): 5,873 to 10,178 s each on 4 vCPUs (AMD EPYC).", "r²SCAN+rVV10 relaxation in VASP, 6 runs (97 to 104 atoms): 486 to 2,665 s each on 16 vCPUs (AMD EPYC, Intel Xeon).", "r²SCAN response to a field in VASP, 4 runs (97 to 101 atoms): 1,785 to 3,985 s each on 16 vCPUs (AMD EPYC, Intel Xeon).", "r²SCAN+rVV10 force constants in VASP, 4 runs (97 to 101 atoms): 1,214 to 1,612 s each on 16 vCPUs (AMD EPYC, Intel Xeon).", "r²SCAN+rVV10 elastic constants in VASP, 6 runs (97 to 104 atoms): 1,967 to 3,365 s each on 16 vCPUs (AMD EPYC, Intel Xeon).", "HSE06 levels in VASP, 4 runs (97 to 101 atoms): 281 to 357 s each on 16 vCPUs (AMD EPYC, Intel Xeon).", "r²SCAN optical spectrum in VASP, 4 runs (97 to 101 atoms): 788 to 1,480 s each on 16 vCPUs (AMD EPYC).", "r²SCAN response to a field in VASP (again, by damped steps, as the Born charges had missed their sum rule), 3 runs (97 to 101 atoms): 3,326 to 5,473 s each on 16 vCPUs (AMD EPYC, Intel Xeon)."]}